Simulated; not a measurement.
{"formula": "NH4CuCl3", "space_group": "P-4m2", "property": "plasma frequency and Fermi velocity", "method": {"name": "r²SCAN+U (U = 3 eV on Cu)", "program": "The DFT code and BoltzTraP2 26.3.1", "known_error": "In our tests on 28 metals, its plasma frequencies missed the measured ones by 13% in the median and were mostly too high, most of all in the magnets Fe and FeSn, at 1.7 and 2.6 times the measured."}, "notes": ["BoltzTraP2 interpolated the bands from 224 irreducible k-points. The sums over the Fermi surface are at 300 K, without spin–orbit coupling. The plasma frequency is Drude's, unscreened. All electrons are taken to have one mean free path λ, which isn't calculated. Correlations that make electrons heavier are left out.", "These figures depend on the U, and this method can leave a real Mott insulator metallic.", "These are the figures of the magnetic order that is given, and can change much with that order.", "The remaining notes are on the crystal's structure and ground state.", "r²SCAN+U can choose the wrong magnetic order, or give one to a crystal that really has none."], "caution": "The crystal's structure or ground state is in some doubt; see the notes after the results.", "structure": {"cell": {"a": 4.932, "c": 4.678}, "sites": [["N", "1a", 0, 0, 0], ["H", "4j", 0.1694, 0, 0.1275], ["Cu", "1c", 0.5, 0.5, 0.5], ["Cl", "1b", 0.5, 0.5, 0], ["Cl", "2g", 0, 0.5, 0.5081]], "relaxed_in": "r²SCAN+U (U = 3 eV on Cu)", "starting_structure": "a calculated one from the Alexandria database"}, "values": {"plasma_frequency_eV": 2.23, "rms_fermi_velocity_1e5_m_per_s": 4.41, "resistivity_times_mean_free_path_1e-16_ohm_m2": 45.5, "lowest_plasma_frequency_eV": 0.31, "highest_plasma_frequency_eV": 2.72, "resistivity_times_mean_free_path_along_best_axis_1e-16_ohm_m2": 30.6, "resistivity_times_mean_free_path_along_worst_axis_1e-16_ohm_m2": null}, "ground_state": {"method": "r²SCAN+U", "program": "dft", "energy_above_hull_meV_per_atom": 32, "magnetic_order": "antiferromagnetic"}, "notes_on_the_results": {"notes": ["The plasma frequency is 2.72 eV in the ab plane and 0.31 along c, with a root mean square of 2.23. On their own k-mesh, these sums have 0.12 states per eV and atom at the Fermi level.", "The resistivity times λ is 30.6 × 10⁻¹⁶ Ω m² in the ab plane and 2100 along c, with a harmonic mean of 45.5. A product of over 999 isn't given as a value, since it is only rough, and the k-mesh's noise can make it far too low.", "The remaining notes are on the crystal's structure and ground state.", "The crystal comes out as a metal with its U, which suits insulators: a U favours moments, and an order of charges or orbitals that would open a gap can be missed."]}, "run_times": {"this_property": ["r²SCAN+U single point with band energies, 5 runs (18 atoms, 384 k-points, spin-polarised): from 24 s (bands at 105 k-points) to 78 s (bands at 320 k-points) on 16 vCPUs (Intel Xeon), summing to 4.0 min.", "BoltzTraP2, band interpolation and Boltzmann transport, 3 runs (18 atoms, 6 bands): from 3 s (50 irreducible k-points) to 5 s (224 irreducible k-points) on 4 vCPUs (AMD EPYC), summing to 11 s.", "Together these used 66 vCPU-minutes."]}}